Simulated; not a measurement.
{"formula": "Tl2MnCrS4", "space_group": "Fddd", "property": "effective masses", "method": {"name": "r²SCAN+rVV10 without spin–orbit coupling or phonons, as the bare bands' conductivity masses, averaged over each edge's carriers at 300 K", "program": "The DFT code and BoltzTraP2 26.3.1", "known_error": "We have no test on magnets or on bands as narrow as its holes', whose masses depend strongly on the functional, and whose real carriers often hop as small polarons."}, "notes": ["A carrier's mass is the harmonic mean over directions.", "The distance to the next band is the least at one k-point, among the states within 0.1 eV of the edge.", "Spin–orbit coupling on its heavy atoms can change the masses markedly.", "The moments are held in their order, which a real crystal may have lost at 300 K. Another order, even of nearly the same energy, can halve or double a heavy mass.", "Coordinates of k are in the reciprocal axes of the conventional cell.", "The remaining notes are on the crystal's structure and ground state.", "Without a U, the gap in r²SCAN+rVV10 of a compound with moments on an open d shell can be several times too narrow.", "r²SCAN+rVV10 can choose the wrong magnetic order, or give one to a crystal that really has none."], "caution": "Some of these results are doubtful; see the notes after them.", "values": {"electron_mass_mₑ": 1.5, "electron_masses_by_direction_mₑ": {"along a": 0.87, "along b": 1.4, "along c": 13}, "electron_density_of_states_mass_mₑ": 1.8, "effective_density_of_conduction_states_at_300_K_per_cm3": 6e+19, "conduction_bottom_at": "Γ", "distance_to_the_next_conduction_band_of_its_spin_eV": 0.67, "hole_mass_mₑ": 4.6, "hole_masses_by_direction_mₑ": {"along a": 2.5, "along c": 5.9, "along b": 11}, "hole_density_of_states_mass_mₑ": 5.1, "effective_density_of_valence_states_at_300_K_per_cm3": 2.8e+20, "valence_top_at": "near k = (0.44, 0, 0)", "distance_to_the_next_valence_band_of_its_spin_eV": 0.26}, "structure": {"origin_choice": 2, "cell": {"a": 5.622, "b": 12.954, "c": 21.802}, "sites": [["Tl", "16g", 0.125, 0.125, 0.4449], ["Mn", "8a", 0.125, 0.125, 0.125], ["Cr", "8b", 0.125, 0.125, 0.625], ["S", "32h", 0.097, 0.2785, 0.933]], "relaxed_in": "r²SCAN+rVV10", "starting_structure": "a calculated one from the Alexandria database"}, "ground_state": {"method": "r²SCAN+rVV10", "program": "dft", "energy_above_hull_meV_per_atom": 118, "magnetic_order": "antiferromagnetic"}, "notes_on_the_results": {"notes": ["HSE06 puts the valence top near k = (0.33, 0, 0), so the holes' masses may differ from these.", "The gap of these bands, 0.49 eV, is well under HSE06's, 1.42, but HSE06 can overstate the gaps of such compounds, so either may be the nearer.", "The real crystal may be a metal, without these band edges."]}, "run_times": {"this_property": ["r²SCAN+rVV10 single point with band energies, 5 runs (16 atoms, 320 k-points, spin-polarised): from 47 s (bands at 42 k-points) to 3.0 min (bands at 320 k-points) on 16 vCPUs (Intel Xeon), summing to 11 min.", "BoltzTraP2, band interpolation and Boltzmann transport (16 atoms, 10 bands, 380 irreducible k-points): 4 s on 4 vCPUs (Intel Xeon).", "Together these used 2.9 vCPU-hours."]}}